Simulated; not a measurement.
{"formula": "ErPt2Sn", "space_group": "P6_3/mmc", "property": "orbital make-up of the electronic states", "method": {"name": "r²SCAN, with Löwdin's projections of the states", "program": "our DFT code", "known_error": "In our tests on 61 crystals, our DFT code and VASP agreed within 0.05 eV on a centre and 1 point on a share nine times in ten, but another choice of orbitals often changes a share by 10 to 60% of itself, and typically moves a centre by 0.1 eV, or by 0.3 for an early metal's d and 0.7 for a metal's p."}, "notes": ["Our DFT code projects the states on free atoms' orbitals, made orthogonal by Löwdin's method, and our own script averages over energy, so counts and shares are approximate.", "A shell's centre is the mean energy of the middle 80% of its filled states, over all its element's atoms, and its marks are the means around their 10% and 90% points. Its count includes its share of the bonds, so a formally empty shell has one too.", "Energies are from the Fermi level, and states are counted down to −12 eV, or −17 for Er 5d, Sn 5s and Sn 5p. A shell may have gaps between its marks, so its centre is a mean and needn't be a level. Weight in a distant band can pull a mark far out, and the centre too.", "Densities of states are of both spins, and are converged to about 5%, except beside narrow peaks and in dips. Those at the Fermi level are averaged over about 0.1 eV, so beside a steep edge they take in its tail.", "The rest of the states lies in shells that aren't named, such as most elements' outer s, or in no orbital, as between the atoms. Most metals' empty p shells aren't projected on, so their neighbours' counts and shares take in part of that weight.", "The d shell of Er is wide enough to take in part of the neighbours' states, so its weight in the filled states and at the Fermi level can be too high.", "These states are calculated without spin–orbit coupling, which would split Pt 5d and Sn 5p.", "The remaining notes are on the crystal's structure and ground state.", "Er is calculated as trivalent, with its 4f electrons held in the core, so their moment and levels are left out. Its PAW file is pslibrary's, regenerated with an added f projector that was set by agreement with VASP.", "The ground state's values with spin–orbit coupling are our DFT code's without it, plus the changes that VASP finds in r²SCAN, since our DFT code can't add it with our PAW files that hold 4f electrons in the core."], "values": {"filled_shells": {"Er 5d": {"electrons_per_atom": 2.1, "centre_eV": -2.96, "lower_mark_eV": -6.8, "upper_mark_eV": -0.4}, "Pt 5d": {"electrons_per_atom": 9.0, "centre_eV": -3.44, "lower_mark_eV": -5.2, "upper_mark_eV": -1.8}, "Sn 5s": {"electrons_per_atom": 1.3, "centre_eV": -8.25, "lower_mark_eV": -9.9, "upper_mark_eV": -2.1}, "Sn 5p": {"electrons_per_atom": 2.8, "centre_eV": -3.72, "lower_mark_eV": -6.4, "upper_mark_eV": -0.4}}, "states_at_the_fermi_level_per_eV_per_atom": 0.42, "mean_states_per_eV_per_atom_in_ranges_from_the_fermi_level": {"−1.5 to 0 eV": 0.48, "−0.3 to 0 eV": 0.48, "0 to 0.3 eV": 0.32, "0 to 1.5 eV": 0.4}, "shares_at_the_fermi_level_percent": {"Sn 5p": 30, "Er 5d": 28, "Pt 5d": 23, "Sn 5s": 2, "the rest": 17}, "states_at_the_fermi_level_per_eV_per_atom_of_its_element": {"Er 5d": 0.47, "Pt 5d": 0.19, "Sn 5s": 0.033, "Sn 5p": 0.51}}, "structure": {"cell": {"a": 4.506, "c": 9.004}, "sites": [["Er", "2c", "1/3", "2/3", 0.25], ["Pt", "4f", "1/3", "2/3", 0.5893], ["Sn", "2a", 0, 0, 0]], "relaxed_in": "r²SCAN", "starting_structure": "a measured one from the Crystallography Open Database"}, "ground_state": {"method": "r²SCAN", "program": "our DFT code", "energy_above_hull_meV_per_atom": 0, "magnetic_order_without_4f_moments": "none"}, "notes_on_the_results": {"notes": ["Within 1.5 eV of the Fermi level the density of states, per eV and atom and averaged over about 0.1 eV, is highest (0.75) at the lower end of that range. Within 1.5 eV of the Fermi level it is lowest (0.15) at +0.50 eV."]}, "run_times": {"this_property": ["Our DFT code, r²SCAN single point with density of states (8 atoms, 324 k-points, 2,312-point k-mesh for the density of states): 38 s on 4 vCPUs (AMD EPYC)."]}}